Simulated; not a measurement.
{"formula": "MoPd12Sn3", "space_group": "P4/mmm", "property": "relaxed structure and formation energy", "method": {"name": "r²SCAN", "program": "dft", "known_error": "On alloys and other crystals with few anions or none in our tests, it missed measured formation enthalpies by 0.05 eV per atom and volumes by 1.5% on average. Its competing phases and elements may have used any of our builds. Put on one zero, their energies agreed within 0.13 meV per atom in nine of ten, but about one magnetic run in fifty ended in another state."}, "notes": ["A learned potential took the relaxation's first steps, and DFT finished it. No distortion of lower symmetry was looked for, except any that an order of spins or orbitals brings, so the crystal may be unstable against one.", "The values with spin–orbit coupling rest on a further run, with no atom moved and the spins started along c. All the others leave it out.", "The hull is built from a list of measured and predicted phases of these elements, in the same method. Most of those were relaxed by a learned potential and then loosely by DFT, which in a few left the potential's cell as it was.", "In our tests the cohesive energies of 22 transition metals missed by 0.4 eV per atom on average, and a compound carries its elements' errors in proportion.", "The states at the Fermi level are averaged over about 0.1 eV.", "A label such as Pd1 counts that element's sites, in the structure's order.", "The formation energy is relative to bcc Mo, fcc Pd (ferromagnetic in r²SCAN, unlike the real metal; the moments lower that metal by about 10 meV per Pd atom) and grey Sn.", "Our list of phases has no other structure of this formula, so none was compared.", "r²SCAN puts grey tin, the reference for Sn, about 0.1 eV per atom too far below white tin, the metal (against the real difference in Mehl et al., arXiv:2010.07168). So a metal's formation energy can be about 0.1 eV too high for each Sn atom, as our fit to measured intermetallics also finds, with a wide scatter. That changes its energy above the hull only where elemental Sn is a competing phase.", "r²SCAN can give a metal moments that are too large, or that the real one lacks, and can choose the wrong order."], "caution": "Some of these results are doubtful; see the notes after them.", "structure": {"cell": {"a": 3.975, "c": 15.951}, "sites": [["Mo", "1a", 0, 0, 0], ["Pd", "1c", 0.5, 0.5, 0], ["Pd", "1d", 0.5, 0.5, 0.5], ["Pd", "2h", 0.5, 0.5, 0.2456], ["Pd", "4i", 0, 0.5, 0.1187], ["Pd", "4i", 0, 0.5, 0.3734], ["Sn", "1b", 0, 0, 0.5], ["Sn", "2g", 0, 0, 0.2498]], "relaxed_in": "r²SCAN", "before_relaxation": {"source": "a calculated one from the Alexandria database", "space_group": "P4/mmm", "cell": {"a": 4.012, "c": 16.09}, "sites": [["Mo", "1a", 0, 0, 0], ["Pd", "1c", 0.5, 0.5, 0], ["Pd", "1d", 0.5, 0.5, 0.5], ["Pd", "2h", 0.5, 0.5, 0.2452], ["Pd", "4i", 0, 0.5, 0.118], ["Pd", "4i", 0, 0.5, 0.3734], ["Sn", "1b", 0, 0, 0.5], ["Sn", "2g", 0, 0, 0.2499]]}}, "values": {"formation_energy_eV_per_atom": -0.366, "energy_above_hull_meV_per_atom": 30, "cohesive_energy_eV_per_atom": 4.4, "band_gap_eV": 0.0, "states_at_fermi_level_per_eV_per_atom": 0.33, "unenhanced_sommerfeld_coefficient_mJ_per_K2_per_mol_of_atoms": 0.77, "density_g_per_cm3": 11.39, "volume_Å3_per_atom": 15.75, "magnetic_order": "ferromagnetic", "kind_of_order_is_decided_in_this_method": false, "net_moment_μB_per_formula_unit": 1.32, "formation_energy_with_spin_orbit_eV_per_atom": -0.362, "band_gap_with_spin_orbit_eV": 0.0, "states_at_fermi_level_with_spin_orbit_per_eV_per_atom": 0.33, "dimensions_of_bonding": 3, "is_polar": false, "nearest_neighbours_Å": {"Mo–Pd": 2.74, "Pd–Pd": 2.74, "Pd–Sn": 2.8}, "neighbours": {"Mo": "12 Pd (8 at 2.74 and 4 at 2.81 Å) [cuboctahedron]", "Pd1": "8 Pd at 2.74 Å and 4 Mo at 2.81 Å [cuboctahedron]", "Pd2, Pd3 and Pd5": "4 Sn at 2.80 to 2.83 Å and 8 Pd at 2.81 to 2.85 Å [cuboctahedron]", "Pd4": "2 Mo at 2.74 Å, 8 Pd (2 at 2.74, 4 at 2.81 and 2 at 2.84 Å) and 2 Sn at 2.89 Å [cuboctahedron]", "Sn1 and Sn2": "12 Pd at 2.80 to 2.89 Å [cuboctahedron]"}, "shortest_distances_of_other_pairs_Å": {"Mo–Mo": 3.97, "Sn–Sn": 3.97, "Mo–Sn": 3.99}, "lowest_mixture_of_other_formulas": [{"formula": "Pd3Sn", "space_group": "Pm-3m", "share_of_atoms": 0.75, "formation_energy_eV_per_atom": -0.5, "structure_is_from": "the Materials Project"}, {"formula": "MoPd2", "space_group": "Immm", "share_of_atoms": 0.156, "formation_energy_eV_per_atom": -0.079, "structure_is_from": "the Materials Project"}, {"formula": "MoPd8", "space_group": "I4/mmm", "share_of_atoms": 0.094, "formation_energy_eV_per_atom": -0.092, "structure_is_from": "Alexandria"}], "energy_above_that_mixture_meV_per_atom": 30}, "notes_on_the_results": {"notes": ["Another state ties with parallel spins, which are shown by convention.", "The magnetic order is undecided, since the lowest states are too close to rank with confidence."]}, "run_times": {"relaxation_and_ground_state": ["The learned potential PET-MAD, first guess at the structure, which DFT may not use (16 atoms): 14 s on 4 vCPUs (AMD EPYC).", "r²SCAN single point, 2 runs (16 atoms): 33 s (196 k-points, light settings) and 35 s (32 k-points, spin-polarised) on 4 vCPUs (Intel Xeon).", "r²SCAN single point, 12 runs (spin-polarised): from 12 s (16 atoms, 200 k-points, light settings) to 3.1 min (32 atoms, 576 k-points) on 16 vCPUs, summing to 10 min.", "r²SCAN relaxation (16 atoms, 196 k-points, spin-polarised, 5 steps): 32 s on 16 vCPUs (Intel Xeon).", "r²SCAN single point with band energies (16 atoms, 1,152 k-points, bands at 111 k-points, spin-polarised): 1.7 min on 16 vCPUs (Intel Xeon).", "r²SCAN single point with density of states (16 atoms, 98 k-points, 784-point k-mesh for the density of states, spin-polarised): 16 s on 16 vCPUs (AMD EPYC).", "r²SCAN+SOC single point with density of states (16 atoms, 98 k-points, 784-point k-mesh for the density of states): 2.5 min on 16 vCPUs (Intel Xeon).", "Together these used 4.2 vCPU-hours."]}}